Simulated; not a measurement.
{"formula": "BaGeS2", "space_group": "P2_1/c", "property": "relaxed structure and formation energy", "method": {"name": "r²SCAN+rVV10", "program": "dft"}, "notes": ["The hull is built from a list of measured and predicted phases of these elements, in the same method. Most of those were relaxed by a learned potential and then loosely by DFT, which in a few left the potential's cell as it was.", "A label such as S1 counts that element's sites, in the structure's order.", "The formation energy is relative to bcc Ba, diamond Ge and orthorhombic S₈.", "Our list of phases has no other structure of this formula, so none was compared.", "The gap in r²SCAN+rVV10 is typically 20 to 30% too narrow, by our tests."], "structure": {"cell": {"a": 5.904, "b": 11.855, "c": 6.196, "beta": 98.94}, "sites": [["Ba", "4e", 0.0835, 0.1156, 0.2594], ["Ge", "4e", 0.4335, 0.6381, 0.6931], ["S", "4e", 0.172, 0.124, 0.7716], ["S", "4e", 0.3894, 0.6706, 0.0699]], "relaxed_in": "r²SCAN+rVV10", "before_relaxation": {"source": "a calculated one from the Open Quantum Materials Database", "space_group": "P2_1/c", "cell": {"a": 5.987, "b": 12.346, "c": 6.294, "beta": 95.83}, "sites": [["Ba", "4e", 0.0562, 0.1217, 0.2576], ["Ge", "4e", 0.4703, 0.6395, 0.7202], ["S", "4e", 0.1327, 0.1234, 0.7645], ["S", "4e", 0.4302, 0.6743, 0.0965]]}}, "values": {"formation_energy_eV_per_atom": -1.42, "energy_above_hull_meV_per_atom": 101, "cohesive_energy_eV_per_atom": 4.53, "band_gap_eV": 2.17, "gap_is_direct": true, "least_direct_gap_eV": 2.17, "density_g_per_cm3": 4.25, "volume_Å3_per_atom": 26.78, "magnetic_order": "none", "dimensions_of_bonding": 3, "is_polar": false, "nearest_neighbours_Å": {"Ge–S": 2.31, "Ba–S": 3.13}, "neighbours": {"Ba": "6 S at 3.13 to 3.21 Å [2 more S at 4.08 to 4.17 Å]", "Ge": "3 S (1 at 2.31, 1 at 2.39 and 1 at 2.42 Å) [GeS₃ trigonal pyramid]", "S1": "1 Ge at 2.31 Å and 4 Ba at 3.13 to 3.21 Å", "S2": "2 Ge at 2.39 and 2.42 Å (116° apart) and 2 Ba at 3.19 and 3.20 Å"}, "shortest_distances_of_other_pairs_Å": {"Ba–Ge": 3.71}, "lowest_mixture_of_other_formulas": [{"formula": "Ba2GeS4", "space_group": "P2_1/m", "share_of_atoms": 0.875, "formation_energy_eV_per_atom": -1.738, "structure_is_by_analogy": true}, {"formula": "Ge", "share_of_atoms": 0.125}], "energy_above_that_mixture_meV_per_atom": 101}, "notes_on_the_results": {"notes": ["DFT reaches this structure both by itself and after a learned potential has taken the relaxation's first steps. No distortion of lower symmetry was looked for, except any that an order of spins or orbitals brings, so the crystal may be unstable against one.", "Through its 6 S, Ba shares edges with 4 Ba and 2 Ge, and corners with 6 Ba (Ba–S–Ba 135 to 161°) and 4 Ge. Through its 3 S, Ge shares edges with 2 Ba, and corners with 4 Ba and 2 Ge (Ge–S–Ge 116°).", "The Ba₂GeS₄ in the mixture lies 16 meV per atom below a measured form, which is in space group Pnma (COD 1538526).", "No moments survive from a start with parallel spins.", "The band gap is direct, at the zone-boundary point k = (0.5, 0, 0). Here k is in the reciprocal axes of the conventional cell."], "on_the_method": {"known_error": "On compounds with a large volume per atom in our tests, it missed measured formation enthalpies by 0.06 eV per atom and volumes by 1.7% on average. Its competing phases and elements may have used any of our builds. Put on one zero, their energies agreed within 0.13 meV per atom in nine of ten, but about one magnetic run in fifty ended in another state."}}, "run_times": {"relaxation_and_ground_state": ["The learned potential PET-MAD, first guess at the structure, which DFT may not use (16 atoms): 17 s on 4 vCPUs (AMD EPYC).", "r²SCAN+rVV10 single point, 2 runs (16 atoms): 6 s (24 k-points, spin-polarised) and 7 s (84 k-points) on 16 vCPUs (AMD EPYC).", "r²SCAN+rVV10 single point (16 atoms, 20 k-points, spin-polarised): 21 s on 4 vCPUs (AMD EPYC).", "r²SCAN+rVV10 relaxation, 2 runs (16 atoms): 11 s (16 k-points, 6 steps) and 13 s (24 k-points, 7 steps) on 16 vCPUs (AMD EPYC).", "r²SCAN+rVV10 single point with band energies (16 atoms, 24 k-points, bands at 77 k-points): 14 s on 16 vCPUs (AMD EPYC).", "r²SCAN+rVV10 single point with band energies (16 atoms, 24 k-points, bands at 11 k-points): 20 s on 4 vCPUs (AMD EPYC).", "Together these used 17 vCPU-minutes."]}}